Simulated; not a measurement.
{"subject": "Segregation of B as an interstitial to the coincidence interface of tetragonal MoSi2(110) with β-Si3N4(0001)", "series": ["Guests as interstitials at the coincidence interface of tetragonal MoSi2(110) with β-Si3N4(0001), in which the guest changes", "B as an interstitial at the interfaces of MoSi2 (C11b), in which the other material or the faces that meet changes"], "method": "Plane-wave PAW r²SCAN, at a cutoff of 510 eV, with no spin–orbit coupling, zero-point energy or entropy. The periodic cell has 110 sites and one guest for every 0.53 nm² of the interface, 7.8 Å from its images. Its size is fixed, and its second interface, whose atoms are held, is 13.6 Å away across the MoSi2. The learned potential PET-MAD proposed forms at the interface from 66 starts. r²SCAN relaxed 6 of those forms, mostly the likeliest to be lowest. The perfect crystal, in a cell of 81 sites, was searched likewise. Throughout, the perfect crystal included, the guest is an added atom. It may prefer another sort of site, which isn't compared here. A guest beside a vacancy wasn't tried, and a large one may lie lower there. Nor was it tried on the sites of the Si3N4 or inside that, where it may lie lower. Relaxations ran to 0.015 eV/Å, looser than the program's default, on 6 k-points with a Gaussian smearing of 0.25 eV. Each energy is a single point on 42 k-points, at a smearing of 0.15 eV, with a search for lower electronic states, extrapolated to no smearing. In those the program solves a few k-points and interpolates to the rest, which isn't its default, and the search's trials take a coarser mesh. The other cells' meshes are about as dense. The other methods are such single points on r²SCAN's lowest structures, scaled to their own volume of MoSi2: PBEsol (480 eV, lengths × 0.9978) and RPBE (480 eV, lengths × 1.0101). Neighbours are an element's atoms up to 1.25 times as far as its nearest. A segregation energy is a form's energy less that of the guest's lowest form in the perfect crystal, so a negative one means that the interface binds it. The perfect crystal's lowest form was also relaxed in r²SCAN in a cell of 432 sites. That changes its lowest energy by -0.38 eV in r²SCAN, -0.33 eV in PBEsol and -0.31 eV in RPBE, and the segregation energies count from there. Whether the guest would dissolve or precipitate isn't tested.", "known_errors": "In our tests on 6 cases at interfaces, twice the area moved the lowest segregation energy by 0.04 eV on average (8% of the mean size, and at most 0.11 eV), and the change in the work of separation by 0.07 eV on average (8% of the mean size, and at most 0.18 eV). Harder searches on other potentials found a form over 0.05 eV lower, in the bulk or at the interface, in none of 20 random cases, and on the faces in 4 of 20. None of those tests had a compound wire or SiO2. An added guest in a conducting compound has many forms. In MoSi2 and WSi2 a defect's energy can converge slowly with the cell's size. So a weak binding's sign may differ at a lower coverage. ", "lab_check": "Too few measurements could be compared to pass or fail our segregation energies at interfaces. Against the only one, a loosely measured enthalpy at Al's interface with Al₂O₃, r²SCAN bound the guest too weakly, by 57% of the measured size.", "clean_interface": {"method": "r²SCAN", "surface_cells_of_wire_and_partner": [3, 1], "angle_between_their_shortest_lattice_vectors_deg": 29.9, "wire_strain_percent": 0, "partner_principal_strains_percent": [3.1, 2.8], "wire_thickness_A": 13.6, "partner_thickness_A": 12.1, "wire_atoms_in_a_full_layer": 9, "wire_atoms_added_at_the_interface": 0, "wires_outer_layers": [{"atoms": 9, "spacing_from_the_partners_first_layer_A": 2.05}], "pairs_across_the_interface": {"Mo-N": {"shortest_A": 2.8}, "Mo-Si": {"shortest_A": 2.46, "within_3.18_A": {"pairs_per_nm2": 5.6, "mean_A": 2.51}}, "Si-N": {"shortest_A": 1.77, "within_2.18_A": {"pairs_per_nm2": 7.5, "mean_A": 1.89}}, "Si-Si": {"shortest_A": 2.51, "within_2.66_A": {"pairs_per_nm2": 7.5, "mean_A": 2.57}}}, "work_of_separation_J_m2": 2.25, "work_of_adhesion_against_a_perfect_face_J_m2": 2.25, "work_of_parting_one_layer_within_the_wire_J_m2": 3.57, "found_by": "learned potentials' searches over translations and the number of the wire's formula units, with the lowest forms relaxed in r²SCAN. The orientation and termination were chosen, and the interface was kept sharp."}, "in_the_perfect_crystal": [{"form": "interstitial", "r²SCAN": {"nearest_site_of_the_clean_cell_A": 1.73, "guest_to_neighbours_A": {"Si": [1.99, 1.99, 1.99, 1.99], "Mo": [2.49, 2.49, 2.49, 2.49]}, "guest_Voronoi_volume_A3": 8.9, "largest_move_of_the_host_A": 0.26, "guest_Bader_charge_e": -2.36}}], "at_the_interface": [{"form": "interstitial, 0.3 Å from the plane, towards the Si3N4", "such_places_per_nm2": 1.88, "r²SCAN": {"nearest_site_of_the_clean_cell_A": 1.04, "guest_to_neighbours_A": {"N": [1.37]}, "guest_Voronoi_volume_A3": 11.5, "largest_move_of_the_host_A": 0.52, "guest_Bader_charge_e": 0.5, "segregation_energy_eV": -2.95}}, {"form": "interstitial, on the plane", "such_places_per_nm2": 1.88, "r²SCAN": {"nearest_site_of_the_clean_cell_A": 1.32, "guest_to_neighbours_A": {"N": [1.45]}, "guest_Voronoi_volume_A3": 10.2, "largest_move_of_the_host_A": 0.74, "guest_Bader_charge_e": -0.23, "segregation_energy_eV": -2.7}}, {"form": "interstitial, 0.2 Å from the plane, towards the Si3N4", "such_places_per_nm2": 1.88, "r²SCAN": {"nearest_site_of_the_clean_cell_A": 1.19, "guest_to_neighbours_A": {"N": [1.37]}, "guest_Voronoi_volume_A3": 11.2, "largest_move_of_the_host_A": 1.09, "guest_Bader_charge_e": 0.49, "segregation_energy_eV": -2.61}}, {"form": "interstitial, 2.0 Å from the plane", "such_places_per_nm2": 1.88, "r²SCAN": {"nearest_site_of_the_clean_cell_A": 1.77, "guest_to_neighbours_A": {"Si": [2.04, 2.06, 2.11, 2.11], "Mo": [2.29, 2.31, 2.58, 2.79]}, "guest_Voronoi_volume_A3": 9.6, "largest_move_of_the_host_A": 0.46, "guest_Bader_charge_e": -1.82, "segregation_energy_eV": -2.6}}, {"form": "interstitial, 0.2 Å from the plane, towards the Si3N4", "such_places_per_nm2": 1.88, "r²SCAN": {"nearest_site_of_the_clean_cell_A": 1.3, "guest_to_neighbours_A": {"N": [1.41]}, "guest_Voronoi_volume_A3": 10.4, "largest_move_of_the_host_A": 1.02, "guest_Bader_charge_e": 0.32, "segregation_energy_eV": -2.41}}], "lowest_form": {"segregation_energy_eV": {"r²SCAN": -2.95, "PBEsol": -2.83, "RPBE": -2.88}, "agreement": "The methods agree on the sign. In r²SCAN, PBEsol and RPBE the interface binds the guest. They span 0.12 eV, or 4% of the largest."}, "cohesion": {"method": "The cell is parted between its two materials by 13 Å of vacuum, with a dipole correction, and relaxed. The change in the work of separation is the guest's energy on the faces less that in its lowest form at the interface (Rice and Wang's measure), so a positive one strengthens it and a negative one embrittles it. This is ideal brittle parting, with no plasticity, and it matters only as far as the guest gathers there. r²SCAN relaxed 8 of the potential's forms on the faces. The two materials stay joined at the cell's second interface.", "lab_check": "This sort missed its lab check, of the sign of a guest's effect on adhesion. With the guest in the lowest form that counted on either face, r²SCAN (in some cases r²SCAN+rVV10) had the right sign in 12 of 13 cases where it lowers a measured adhesion, and in 6 of 11 where it raises one (3 of 11 before we found values on oxides' faces unsound, and stopped counting them). With the guest kept on the wire's face those were 9 of 13 and 9 of 11. Most of the measurements are loose, and a bare face can be far more reactive than a real one.", "doubts": ["Some of these results are doubtful; see the notes after them."], "with_the_guest_on_the_face_of_the_wire": {"form": "added, 1.0 Å beneath the outermost plane of the face of MoSi2", "r²SCAN": {"guest_to_neighbours_A": {"Si": [2.01, 2.01, 2.07, 2.07], "Mo": [2.35, 2.35, 2.57, 2.57]}, "guest_Voronoi_volume_A3": 9.2, "largest_move_of_the_host_A": 0.51, "guest_Bader_charge_e": -1.99, "change_in_work_function_eV": 0.39}}, "with_the_guest_on_the_face_of_the_other_material": {"form": "added, 0.3 Å beyond the outermost plane of the face of Si3N4", "r²SCAN": {"guest_to_neighbours_A": {"N": [1.29]}, "largest_move_of_the_host_A": 1.09, "guest_Bader_charge_e": 0.75, "change_in_work_function_eV": -0.87}}, "notes_on_the_results": {"doubts": ["Relaxed again without the guest, the host of the form on the Si3N4 ends in another form, 0.23 eV below the clean parted cell in r²SCAN. The guest's energies there count from that host. If it takes that form only once the guest has gone, they're too high by as much.", "In r²SCAN, on the faces, the final single point has forces of up to 0.27 eV/Å, so the form may lie somewhat lower.", "So its faces are metastable, and the value of a guest that disturbs them is unsure by up to about 0.3 eV.", "The bare Si3N4 is rough and soft. "]}}, "structure": {"about": "The lowest form at the interface, relaxed in r²SCAN, in Å, from the guest outwards. The interface is normal to z.", "cell": [[6.765, 3.918, 0.0], [-6.787, 3.918, 0.0], [-1.081, -1.004, 25.682]], "atoms": "B 0.00 0.00 0.00; N -0.85 0.36 1.01; Mo 0.95 -0.86 -1.53; Si -1.41 0.40 -1.69; Si 2.11 -0.98 0.83; Si -0.51 -0.75 2.31; Si 0.96 1.72 -1.55; Si -1.65 1.97 0.74; N 1.23 -1.00 2.32; Si -1.32 -2.24 -1.52; N 3.14 0.41 0.88; N -1.20 -2.34 2.06; Si 3.42 0.59 -0.85; Mo -1.34 2.97 -1.58; N -1.18 2.71 2.25; N -0.95 0.15 3.71; N -3.45 1.58 0.70; Mo -0.18 1.06 -3.77; Mo -3.57 -0.91 -1.61; Si -0.16 -1.56 -3.73; Si -4.05 -0.16 0.74; Si -3.61 1.67 -1.25; Si 2.09 -0.23 -3.74; Si -0.09 -3.73 2.16; N -3.59 -0.95 2.23; Si -1.66 1.78 3.64; Si 2.32 -0.94 3.68; Si -2.47 -0.25 -3.79; Si 3.81 1.33 2.17; Si 2.07 2.38 -3.72; N 3.33 0.52 3.64; Si -2.47 2.41 -3.70; Si -0.42 -0.73 5.10; N -3.41 1.57 3.60; Si -0.19 3.69 -3.71; N 1.34 -0.92 5.12; Si -4.13 -0.06 3.62; N -1.14 -2.35 5.04; N -1.13 2.62 5.08; N -5.78 0.17 0.83; Mo 4.35 1.08 -3.81; Si -5.95 0.26 -0.94; Mo -4.71 1.09 -3.77; Mo 0.94 -0.87 -6.01; Si -1.32 0.44 -5.99; N -3.64 -0.92 5.06; Si 0.93 1.74 -5.98; Si -0.08 -3.78 5.05; Si -2.90 -2.54 5.05; Si -1.32 -2.19 -5.98; N -0.88 0.14 6.52; Si 3.20 0.43 -5.99; Mo -1.33 3.03 -5.99; N -5.89 0.13 3.62; Si -1.62 1.76 6.51; Si 2.36 -0.93 6.54; Mo -3.58 -0.87 -6.01; Si -3.60 1.74 -5.95; N 3.37 0.52 6.48; N -3.38 1.56 6.53; Si -4.10 -0.06 6.50; Si -0.39 -0.73 7.93; N 1.37 -0.93 7.97; Mo -0.22 1.10 -8.22; Si -5.84 0.44 -5.96; N -1.10 -2.36 7.96; Si -0.20 -1.51 -8.26; N -1.11 2.63 7.92; Si 2.04 -0.21 -8.24; Si -2.47 -0.21 -8.22; N -3.58 -0.93 7.91; N -5.86 0.12 6.48; Si -2.86 -2.55 7.90; Si -0.04 -3.78 7.93; Si 2.05 2.41 -8.25; Si -2.47 2.41 -8.24; Si -0.23 3.71 -8.20; N -0.90 0.19 9.29; Mo 4.31 1.10 -8.22; Mo -4.73 1.10 -8.20; Si -1.62 1.80 9.37; Si 2.35 -0.96 9.43; N 3.40 0.45 9.29; N -3.36 1.56 9.49; Si -4.02 -0.07 9.37; Mo 0.90 -0.85 -10.44; Si -1.36 0.44 -10.48; Si 0.88 1.76 -10.48; Si -0.47 -0.60 10.78; Si -1.36 -2.15 -10.57; Mo -1.37 3.09 -10.41; N -5.77 0.14 9.31; N 1.31 -0.84 10.84; Si 3.16 0.47 -10.50; Mo -3.61 -0.85 -10.42; N -1.06 2.75 10.67; N -1.07 -2.35 10.79; Si -3.61 1.77 -10.43; N -3.48 -1.04 10.69; Si -2.83 -2.66 10.71; Si 0.11 -3.76 10.79; Si -5.89 0.45 -10.43; Mo -0.22 1.12 -12.61; Si 1.12 -1.27 12.63; Si -1.34 2.60 12.41; Si 2.00 2.50 -12.60; Si -2.44 2.43 -12.57; Si -3.79 -1.05 12.44; Si -1.24 -2.48 12.81; Mo -4.78 1.14 -12.53; Mo 4.25 1.19 -12.74"}, "run_times": ["relaxations with the learned potential PET-MAD, which propose the guest's sites, 4 runs (81 to 110 atoms): 140 to 344 s each on 16 vCPUs (AMD EPYC, Intel Xeon).", "r²SCAN relaxation, 30 runs (81 to 111 atoms): 67 to 1,378 s each on 8 vCPUs (AMD EPYC, Intel Xeon).", "r²SCAN single point, with a search for lower electronic states, in the DFT code, 13 runs (81 to 111 atoms): 230 to 2,219 s each on 8 vCPUs (AMD EPYC, Intel Xeon).", "PBEsol stresses of the perfect crystal, for its lattice, in the DFT code (3 atoms): 20 s on 16 vCPUs (AMD EPYC).", "PBEsol single point, with a search for lower electronic states, in the DFT code, 9 runs (81 to 111 atoms): 78 to 854 s each on 8 vCPUs (AMD EPYC, AMD EPYC 9755, Intel Xeon).", "RPBE stresses of the perfect crystal, for its lattice, in the DFT code (3 atoms): 19 s on 16 vCPUs (AMD EPYC).", "RPBE single point, with a search for lower electronic states, in the DFT code, 9 runs (81 to 111 atoms): 99 to 922 s each on 8 vCPUs (AMD EPYC, AMD EPYC 9755, Intel Xeon).", "r²SCAN single point, with a search for lower electronic states, in the DFT code, in which at least one calculation stopped for want of memory, 2 runs (111 atoms): 1,269 to 1,756 s each on 8 vCPUs (AMD EPYC, AMD EPYC 9755).", "r²SCAN single point, with a search for lower electronic states, in the DFT code, 4 runs (111 to 433 atoms): 57 to 69 s each on one H100.", "PBEsol single point, with a search for lower electronic states, in the DFT code, 4 runs (111 to 433 atoms): 23 to 35 s each on one H100.", "RPBE single point, with a search for lower electronic states, in the DFT code, 4 runs (111 to 433 atoms): 20 to 35 s each on one H100.", "rev-vdW-DF2 stresses of the perfect crystal, for its lattice, in the DFT code (3 atoms): 36 s on 16 vCPUs (Intel Xeon).", "rev-vdW-DF2 single point, with a search for lower electronic states, in the DFT code, 2 runs (81 to 82 atoms): 112 to 179 s each on 8 vCPUs (AMD EPYC, Intel Xeon).", "r²SCAN relaxation (433 atoms): 22 s on one H100.", "rev-vdW-DF2 single point, with a search for lower electronic states, in the DFT code, 2 runs (432 to 433 atoms): 22 to 34 s each on one H100."]}